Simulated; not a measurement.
{"property": "formation energy and charge levels of a defect in a 2D semiconductor or insulator", "host": "monolayer HfSe₂ (1T)", "formula": "HfSe2", "defect": "an adatom of In", "symbol": "In_ad", "series": ["Adatoms on monolayer HfSe₂, with what is put in changing", "Monolayers with In as an adatom, with the host changing"], "method": "Plane-wave PAW DFT in our DFT code, on a free-standing monolayer that repeats only in its plane, with no symmetry and no vibrations. r²SCAN+rVV10 made 81 rough relaxations in a cell of 36 sites at one k-point, from different sites, remade bonds, random moves and net spins, and from the lowest neutral shapes among 120 relaxations in the learned potential PET-MAD and in another. r²SCAN+rVV10 relaxed the lowest few at each charge in the main cell of 108 sites at Γ, and HSE06, which has no dispersion here, relaxed the lowest few of those, and each charge's shape at the next. r²SCAN+rVV10 also tried HSE06's lowest. rev-vdW-DF2 relaxed only r²SCAN+rVV10's lowest, or failing that HSE06's. Each of these three functionals has its own lattice, which is held. Forces were brought under 0.025 eV/Å. The charges from −2 to +2 were tried. The screened hybrid is a single point on HSE06's structure. It is r²SCAN with a share of exact exchange that follows the sheet's calculated screening, from 8% at short range to 100% at long range. Spin–orbit coupling is only in the values that name it, which are single points with any moment along the normal. Each listed charge's lowest state in the main cell was tested by our DFT code's search for lower electronic states. A charged cell is corrected to a lone defect by our own form of the dielectric-slab correction (after Komsa and others, Phys. Rev. X 4, 031044), with r²SCAN+rVV10's static polarisabilities and the far atoms' potentials. The large cell has 192 sites.", "lab_check_and_known_error": "This kind missed its lab check for levels, sites and ionisation energies, and passed it for the type of doping. The levels were measured by tunnelling in Mo and W dichalcogenides on substrates, while these sheets are free, and are themselves uncertain by 0.1 to 0.35 eV. With spin–orbit shifts added, HSE06's one-electron levels missed 21 measured depths by 0.30 eV on average (14% of the gap, against a mark of 10%), mostly by being shallower, and ordered 87% of clearly different pairs rightly. Its charge transition levels missed 12 by 0.29 eV (15%), the screened hybrid's by 0.27 (14%), and both ordered only 55% rightly. HSE06 had the measured type of doping in 24 of 26 cases, and the site, shape or spin in 10 of 14, some of them measured on thicker crystals, and two hosts' ionisation energies missed by 3% on average. Before doubtful measurements were set aside those were 25 of 29, 10 of 15 and, for three hosts, 6%. No formation energy was checked against a measurement. In r²SCAN+rVV10, and mostly in Mo and W dichalcogenides, a cell about twice as large moved formation energies and levels by 0.02 eV on average (under 1% of the mean energy or gap), though a shallow carrier's can move by 0.2. In that functional VASP repeated 49 formation energies to 0.02 eV on average (0.7% of their mean size), and 99 levels to under 0.01 eV (0.3% of the gap). In 59 cases from across this kind, a search with three times the starts found an HSE06 state that was over 0.1 eV lower (4% of a typical gap) at 10 of 195 charges, by up to 0.85 eV, though at none in a Mo or W dichalcogenide.", "definitions": "A defect counts as named while its guests stay near their sites and no other atom leaves its own by most of a bond. Other defects of the same atoms, such as swaps, weren't searched in full. Charge transition levels are thermodynamic, between the lowest shapes and spins found at each charge, and include the weakly screened energy of charging a sheet in vacuum. Of the band gaps, only the screened hybrid's and G₀W₀'s have that energy too, so a level just beyond another method's edge (a negative depth) can be inside a free sheet's gap. The screened hybrid's depths can be a few tenths of an eV too large, as its gap is mostly wider than G₀W₀'s and lacks spin–orbit coupling. A substrate or a dielectric would narrow the gap, and make donors and acceptors shallower. A carrier spreads over the cell if its mean weight on the outer half of the atoms is over 60% of that on all. A charge that is only such a carrier isn't counted, and a method that doesn't hold a charge has no value for its levels. A defect that is positive at mid-gap acts as a donor, and one that is negative as an acceptor, while a neutral one may still be a deep trap. There two charges are given where a level lies within 0.1 eV, and a neutral defect's spread carrier counts as given up. The screening length is 2π times the in-plane polarisability. One-electron levels are Kohn–Sham eigenvalues above that method's valence band, aligned by the far atoms with no charge correction. They're among the ten bands on either side of the last filled one, less those that spread over the cell. Without spin or spin–orbit coupling each holds two electrons. HSE06's solid reservoirs have r²SCAN+rVV10's cells, which are scaled to its own minimum unless they hold layers, chains or molecules. In a limit that is rich in one of the host's elements, the monolayer sets the other's, and no further compound is considered. A method in which the monolayer is unstable against its elements has no such limits. Heights count from the bent sheet, and nearest atoms are in Å from the defect's middle, with z along the normal. Moments are Hirshfeld's. A small v is a vacancy.", "notes": ["In_ad(0) is counted, in r²SCAN+rVV10 and the runs that start from it, with another shape. There: One In lies 2.04 Å beyond the sheet's outer plane of atoms, in line with a site of Se on the sheet's far side along the normal, with 3 Se at 2.98 (×2) and 2.99 Å.", "At the charge +2, r²SCAN+rVV10 didn't hold a further hole at the defect.", "At the charge -1, r²SCAN+rVV10 didn't hold a further electron at the defect.", "At the charge -2, r²SCAN+rVV10 didn't hold a further electron at the defect."], "host_values": {"lattice_constants_Å": {"HSE06": [3.771], "r²SCAN+rVV10": [3.755], "rev-vdW-DF2": [3.75]}, "bonds_in_HSE06_Å": {"Hf–Se": [2.68]}, "band_gap_eV": {"HSE06": 1.36, "screened hybrid": 2.06, "r²SCAN+rVV10": 0.95, "rev-vdW-DF2": 0.57, "r²SCAN+rVV10 with spin–orbit coupling": 0.78, "G₀W₀ from r²SCAN, on HSE06's structure": 2.03}, "valence_band_from_the_vacuum_eV": {"HSE06": -6.14, "screened hybrid": -6.49, "r²SCAN+rVV10": -5.9, "rev-vdW-DF2": -5.69, "r²SCAN+rVV10 with spin–orbit coupling": -5.71}, "static_screening_length_in_r²SCAN+rVV10_Å": 133.8, "formation_energy_eV_per_formula_unit": {"HSE06": -4.65, "r²SCAN+rVV10": -4.4, "rev-vdW-DF2": -3.82}}, "formation_energy_when_neutral_eV": {"caution": "Some of these results are doubtful; see the notes after them.", "from solid In (I4/mmm)": {"HSE06": 0.47, "r²SCAN+rVV10": 0.43, "rev-vdW-DF2": 0.16, "r²SCAN+rVV10 in the large cell": 0.46}, "notes_on_the_results": {"caution": ["A carrier spreads over the cell, so this value depends on the cell's size. In r²SCAN+rVV10 it moves by +0.07 eV from Γ to the zone's boundary. At the charge 0, r²SCAN+rVV10 has another shape or spin than HSE06, and rev-vdW-DF2 starts from that."]}}, "energy_released_as_the_free_neutral_atom_joins_the_sheet_eV": {"HSE06": 1.84, "r²SCAN+rVV10": 2.21, "rev-vdW-DF2": 2.27, "r²SCAN+rVV10 in the large cell": 2.19}, "charge_with_the_Fermi_level_at_mid_gap": {"HSE06": "+1", "screened hybrid": "+1", "r²SCAN+rVV10": "+1", "rev-vdW-DF2": "+1"}, "charges_stable_within_the_gap": {"HSE06": [1, 0], "screened hybrid": [1, 0]}, "charge_transition_levels": [{"transition": "(+1/0)", "caution": "Some of these results are doubtful; see the notes after them.", "from_the_vacuum_eV": {"HSE06": -5.02, "screened hybrid": -5.02, "r²SCAN+rVV10": -5.15, "rev-vdW-DF2": -5.32, "r²SCAN+rVV10 with spin–orbit coupling": -5.13, "r²SCAN+rVV10 in the large cell": -5.12}, "above_the_valence_band_eV": {"HSE06": 1.12, "screened hybrid": 1.48, "r²SCAN+rVV10": 0.75, "rev-vdW-DF2": 0.37, "r²SCAN+rVV10 with spin–orbit coupling": 0.58, "r²SCAN+rVV10 in the large cell": 0.78}, "below_the_conduction_band_eV": {"HSE06": 0.24, "screened hybrid": 0.58, "r²SCAN+rVV10": 0.2, "rev-vdW-DF2": 0.2, "r²SCAN+rVV10 with spin–orbit coupling": 0.2, "r²SCAN+rVV10 in the large cell": 0.17}, "notes_on_the_results": {"caution": ["A carrier spreads over the cell, so this is a shallow, band-like level whose depth is mostly set by the cell's size, above all in the screened hybrid. In r²SCAN+rVV10 it moves by +0.06 eV from Γ to the zone's boundary. At the charge 0, r²SCAN+rVV10 has another shape or spin than HSE06, and rev-vdW-DF2 starts from that."]}}], "agreement_of_the_methods": "HSE06, r²SCAN+rVV10 and rev-vdW-DF2 agree on the sign of the formation energy from the elements, and span 0.31 eV, or 66% of the largest. HSE06, screened hybrid, r²SCAN+rVV10 and rev-vdW-DF2 agree on its charge at mid-gap. From the vacuum, the 4 functionals' (+1/0) levels span 0.30 eV, or 22% of HSE06's gap.", "states": [{"charge": 1, "method": "HSE06", "net_spin_μB": 0, "structure": "One In lies 2.17 Å beyond the sheet's outer plane of atoms, in line with a site of Se on the sheet's far side along the normal, with 3 Se at 3.07 Å.", "Bader_charges_e": ["In +0.76"], "one_electron_levels_in_the_gap_eV": {"HSE06": [], "r²SCAN+rVV10 with spin–orbit coupling": []}, "charge_correction_eV": 0.57, "nearest_atoms": ["In 0.00 0.00 3.70", "Se 1.88 1.09 1.53", "Se -0.01 -2.18 1.53", "Se -1.89 1.09 1.53", "Hf 1.90 -1.10 -0.06", "Hf -0.01 2.21 -0.06", "Hf -1.92 -1.10 -0.06"], "next_states_found": [{"higher_by_eV": {"HSE06": 0.0}, "net_spin_μB": 0, "structure": "One In lies 2.21 Å beyond the sheet's outer plane of atoms, in line with a site of Hf along the normal, with 3 Se at 3.10 Å and 1 Hf at 3.90 Å."}]}, {"charge": 0, "method": "HSE06", "net_spin_μB": 1, "structure": "One In lies 2.14 Å beyond the sheet's outer plane of atoms, in line with a site of Hf along the normal, with 3 Se at 3.04 Å and 1 Hf at 3.84 Å.", "Bader_charges_e": ["In +0.70"], "electrons_spread_over_the_cell": 1, "one_electron_levels_in_the_gap_eV": {"HSE06": [], "r²SCAN+rVV10 with spin–orbit coupling": []}, "nearest_atoms": ["In 0.00 0.00 3.63", "Se 1.85 -1.08 1.48", "Se -0.01 2.15 1.48", "Se -1.87 -1.08 1.48", "Hf -0.01 0.00 -0.20"], "next_states_found": [{"higher_by_eV": {"HSE06": 0.0}, "net_spin_μB": 1, "structure": "One In lies 2.10 Å beyond the sheet's outer plane of atoms, in line with a site of Se on the sheet's far side along the normal, with 3 Se at 3.01 (×2) and 3.04 Å."}]}], "lowest_neutral_shapes_of_the_search": [{"method": "r²SCAN+rVV10, roughly, in the small cell", "above_the_lowest_eV": 0.0, "net_spin_μB": 1, "structure": "One In lies 2.09 Å beyond the sheet's outer plane of atoms, in line with a site of Hf along the normal, with 3 Se at 2.99 (×2) and 3.02 Å and 1 Hf at 3.76 Å."}, {"method": "r²SCAN+rVV10, roughly, in the small cell", "above_the_lowest_eV": 0.0, "net_spin_μB": 1, "structure": "One In lies 2.02 Å beyond the sheet's outer plane of atoms, in line with a site of Se on the sheet's far side along the normal, with 3 Se at 2.96 (×2) and 2.98 Å."}], "run_times": ["r²SCAN+rVV10 single point in our DFT code (36 atoms): 17 s on 4 vCPUs (AMD EPYC).", "r²SCAN+rVV10 rough relaxations of the search, up to eight in turn, in our DFT code, 15 runs (37 atoms): 59 to 18,130 s each on 4 vCPUs (AMD EPYC, AMD EPYC 9755, Intel Xeon).", "relaxations with a learned potential, and not DFT (37 atoms): 8 s on one shared H100.", "relaxations with the learned potential PET-MAD, and not DFT (37 atoms): 79 s on 16 vCPUs (AMD EPYC).", "r²SCAN+rVV10 single point in our DFT code, 4 runs (108 to 109 atoms): 53 to 175 s each on 16 vCPUs (AMD EPYC).", "r²SCAN+rVV10 relaxation in our DFT code, 11 runs (109 atoms): 77 to 1,803 s each on 16 vCPUs (AMD EPYC, Intel Xeon).", "HSE06 single point in our DFT code (108 atoms): 14 s on one H200.", "HSE06 relaxation in our DFT code, 4 runs (109 atoms): 19 to 31 s each on one H100.", "HSE06 search for a lower electronic state in our DFT code, 4 runs (109 atoms): 62 to 76 s each on one H100.", "r²SCAN+rVV10 search for a lower electronic state in our DFT code, 4 runs (109 atoms): 313 to 547 s each on 16 vCPUs (AMD EPYC, Intel Xeon).", "screened hybrid single point in our DFT code (108 atoms): 35 s on one H200.", "screened hybrid single point with a search for a lower electronic state in our DFT code, 2 runs (109 atoms): 59 to 256 s each on one H100.", "rev-vdW-DF2 single point in our DFT code (108 atoms): 38 s on 16 vCPUs (AMD EPYC).", "rev-vdW-DF2 relaxation with a search for a lower electronic state in our DFT code, 2 runs (109 atoms): 153 to 629 s each on 16 vCPUs (AMD EPYC, Intel Xeon).", "r²SCAN+rVV10 spin–orbit single point in our DFT code (108 atoms): 21 s on one H100.", "r²SCAN+rVV10 spin–orbit single point with a search for a lower electronic state in our DFT code, 2 runs (109 atoms): 35 to 63 s each on one H100.", "r²SCAN+rVV10 single point in our DFT code (192 atoms): 18 s on one H200.", "r²SCAN+rVV10 relaxation in our DFT code, 2 runs (193 atoms): 28 to 29 s each on one H100."]}